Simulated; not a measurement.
{"formula": "LiRhSn4", "space_group": "I4/mcm", "property": "relaxed structure and formation energy", "method": {"name": "r²SCAN", "program": "dft", "known_error": "On alloys and other crystals with few anions or none in our tests, it missed measured formation enthalpies by 0.05 eV per atom and volumes by 1.5% on average. Its competing phases and elements may have used one too. Put on one zero, their energies agreed within 0.13 meV per atom in nine of ten, but about one magnetic run in fifty ended in another state."}, "notes": ["A learned potential took the relaxation's first steps, and DFT finished it. No distortion of lower symmetry was looked for, except any that an order of spins or orbitals brings, so the crystal may be unstable against one.", "The values with spin–orbit coupling rest on a further run, with no atom moved. All the others leave it out.", "The hull is built from a list of measured and predicted phases of these elements, in the same method. Most of those were relaxed by a learned potential and then loosely by DFT, which in a few left the potential's cell as it was.", "In our tests the cohesive energies of 22 transition metals missed by 0.4 eV per atom on average, and a compound carries its elements' errors in proportion.", "The states at the Fermi level are averaged over about 0.1 eV.", "The formation energy is relative to bcc Li, fcc Rh and grey Sn.", "Our list of phases has no other structure of this formula, so none was compared.", "r²SCAN puts grey tin, the reference for Sn, about 0.1 eV per atom too far below white tin, the metal (against the real difference in Mehl et al., arXiv:2010.07168). So a metal's formation energy can be about 0.1 eV too high for each Sn atom, as our fit to measured intermetallics also finds, with a wide scatter. That changes its energy above the hull only where elemental Sn is a competing phase."], "values": {"formation_energy_eV_per_atom": -0.322, "energy_above_hull_meV_per_atom": 0, "cohesive_energy_eV_per_atom": 3.67, "band_gap_eV": 0.0, "states_at_fermi_level_per_eV_per_atom": 0.2, "unenhanced_sommerfeld_coefficient_mJ_per_K2_per_mol_of_atoms": 0.48, "density_g_per_cm3": 7.73, "volume_Å3_per_atom": 20.95, "magnetic_order": "none", "formation_energy_with_spin_orbit_eV_per_atom": -0.319, "band_gap_with_spin_orbit_eV": 0.0, "states_at_fermi_level_with_spin_orbit_per_eV_per_atom": 0.21, "dimensions_of_bonding": 3, "is_polar": false, "nearest_neighbours_Å": {"Rh–Sn": 2.81, "Li–Rh": 2.85}, "neighbours": {"Li": "2 Rh at 2.85 Å and 8 Sn at 2.94 Å", "Rh": "8 Sn at 2.81 Å and 2 Li at 2.85 Å", "Sn": "2 Rh at 2.81 Å, 2 Li at 2.94 Å and 9 Sn at 2.99 to 3.53 Å"}, "lowest_mixture_of_other_formulas": [{"formula": "RhSn2", "space_group": "Fm-3m", "share_of_atoms": 0.5, "formation_energy_eV_per_atom": -0.407, "structure_is_by_analogy": true}, {"formula": "LiSn", "space_group": "I4_1/amd", "share_of_atoms": 0.333, "formation_energy_eV_per_atom": -0.329, "structure_is_from": "the Materials Project"}, {"formula": "Sn", "share_of_atoms": 0.167}], "energy_above_that_mixture_meV_per_atom": -9}, "measured": ["Measured at an unlisted temperature: a = 6.587 Å and c = 11.364 Å (Wu et al., Zeitschrift für anorganische und allgemeine Chemie 628, 1484, 2002; COD 1536690). The relaxed volume is 2.0% larger. In the measured cell, the relaxed fractional coordinates put every atom within 0.02 Å of its measured place.", "Measured: volume 20.55 Å³/atom (diffraction)."], "structure": {"cell": {"a": 6.639, "c": 11.406}, "sites": [["Li", "4c", 0, 0, 0], ["Rh", "4a", 0, 0, 0.25], ["Sn", "16l", 0.1594, 0.6594, 0.1362]], "relaxed_in": "r²SCAN", "before_relaxation": {"source": "a measured one from the Crystallography Open Database", "space_group": "I4/mcm", "cell": {"a": 6.587, "c": 11.364}, "sites": [["Li", "4c", 0, 0, 0], ["Rh", "4a", 0, 0, 0.25], ["Sn", "16l", 0.1604, 0.6604, 0.1347]]}}, "notes_on_the_results": {"notes": ["The relaxed crystal is itself among the listed phases, one from the Materials Project, and the Materials Project or the COD lists a sample in its space group.", "No moments survive from a start with parallel spins.", "Its electrons could fill whole bands, but these overlap the next by at least 0.74 eV."]}, "run_times": {"relaxation_and_ground_state": ["r²SCAN single point, 4 runs (12 atoms): from 12 s (147 k-points, light settings) to 18 s (432 k-points) on 4 vCPUs (AMD EPYC), summing to 59 s.", "r²SCAN relaxation, 2 runs (12 atoms): 10 s (432 k-points, 4 steps) and 11 s (144 k-points, 5 steps) on 16 vCPUs (AMD EPYC).", "r²SCAN single point with band energies, 2 runs (12 atoms, 200 k-points): 22 s (bands at 90 k-points) and 24 s (bands at 304 k-points) on 16 vCPUs (AMD EPYC).", "r²SCAN single point with band energies, 2 runs (12 atoms, 200 k-points): 16 s (bands at 20 k-points) and 17 s (bands at 37 k-points) on 4 vCPUs (AMD EPYC).", "r²SCAN single point with density of states (12 atoms, 75 k-points, 600-point k-mesh for the density of states): 25 s on 4 vCPUs (AMD EPYC).", "r²SCAN+SOC single point with density of states (12 atoms, 75 k-points, 600-point k-mesh for the density of states): 20 s on 16 vCPUs (AMD EPYC).", "Together these used 31 vCPU-minutes."]}}